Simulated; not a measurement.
{"formula": "Y2AuAl2", "space_group": "C2/m", "property": "orbital make-up of the electronic states", "method": {"name": "r²SCAN, with Löwdin's projections of the states", "program": "our DFT code", "known_error": "In our tests on 61 crystals, our DFT code and VASP agreed within 0.05 eV on a centre and 1 point on a share nine times in ten, but another choice of orbitals often changes a share by 10 to 60% of itself, and typically moves a centre by 0.1 eV, or by 0.3 for an early metal's d and 0.7 for a metal's p."}, "notes": ["Our DFT code projects the states on free atoms' orbitals, made orthogonal by Löwdin's method, and our own script averages over energy, so counts and shares are approximate.", "A shell's centre is the mean energy of the middle 80% of its filled states, over all its element's atoms, and its marks are the means around their 10% and 90% points. Its count includes its share of the bonds, so a formally empty shell has one too.", "Energies are from the Fermi level, and states are counted down to −12 eV, or −17 for Y 4d and Al 3p. A shell may have gaps between its marks, so its centre is a mean and needn't be a level. Weight in a distant band can pull a mark far out, and the centre too.", "Densities of states are of both spins, and are converged to about 5%, except beside narrow peaks and in dips. Those at the Fermi level are averaged over about 0.1 eV, so beside a steep edge they take in its tail.", "The rest of the states lies in shells that aren't named, such as most elements' outer s, or in no orbital, as between the atoms. Most metals' empty p shells aren't projected on, so their neighbours' counts and shares take in part of that weight.", "The d shell of Y is wide enough to take in part of the neighbours' states, so its weight in the filled states and at the Fermi level can be too high.", "These states are calculated without spin–orbit coupling, which would split Au 5d."], "values": {"filled_shells": {"Y 4d": {"electrons_per_atom": 2.0, "centre_eV": -1.85, "lower_mark_eV": -5.6, "upper_mark_eV": -0.2}, "Au 5d": {"electrons_per_atom": 9.5, "centre_eV": -5.32, "lower_mark_eV": -6.1, "upper_mark_eV": -4.3}, "Al 3p": {"electrons_per_atom": 2.5, "centre_eV": -2.14, "lower_mark_eV": -5.8, "upper_mark_eV": -0.4}}, "states_at_the_fermi_level_per_eV_per_atom": 0.51, "mean_states_per_eV_per_atom_in_ranges_from_the_fermi_level": {"−1.5 to 0 eV": 0.71, "−0.3 to 0 eV": 0.59, "0 to 0.3 eV": 0.47, "0 to 1.5 eV": 0.55}, "shares_at_the_fermi_level_percent": {"Y 4d": 60, "Al 3p": 27, "Au 5d": 3, "the rest": 10}, "states_at_the_fermi_level_per_eV_per_atom_of_its_element": {"Y 4d": 0.76, "Au 5d": 0.084, "Al 3p": 0.34}}, "structure": {"cell": {"a": 10.73, "b": 4.466, "c": 10.667, "beta": 117.58}, "sites": [["Y", "4i", 0.0069, 0, 0.3279], ["Y", "4i", 0.1851, 0, 0.1079], ["Au", "4i", 0.2732, 0, 0.6593], ["Al", "4i", 0.3545, 0, 0.4447], ["Al", "4i", 0.481, 0, 0.1146]], "relaxed_in": "r²SCAN", "starting_structure": "a calculated one from the Alexandria database"}, "ground_state": {"method": "r²SCAN", "program": "our DFT code", "energy_above_hull_meV_per_atom": 24, "magnetic_order": "none"}, "notes_on_the_results": {"notes": ["Within 1.5 eV of the Fermi level the density of states, per eV and atom and averaged over about 0.1 eV, is highest (0.97) at +0.40 eV. It stays above half of that from +0.23 to +0.68 eV. Within 1.5 eV of the Fermi level it is lowest (0.37) at +0.95 eV."]}, "run_times": {"this_property": ["Our DFT code, r²SCAN single point with density of states (10 atoms, 9×9×9 k-mesh, 16×16×16 k-mesh for the density of states): 75 s on 16 vCPUs (AMD EPYC)."]}}